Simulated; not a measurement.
{"formula": "BaYPd4In2", "space_group": "P-6m2", "property": "optical response and colour of a metal", "method": {"name": "r²SCAN", "program": "dft", "known_error": "In our tests on 21 metals, its reflectance near 633 nm missed the measured one by 4 percentage points in the median, but by 19 to 28 in copper, TiN and AuAl₂, and in an earlier test by 38 in VN."}, "notes": ["The spectrum is that of independent particles, without local fields or spin–orbit coupling. The free electrons' damping isn't calculated, but taken as 0.1 eV. The transitions between bands are smeared by 0.1 eV, and their lifetimes, which would smooth peaks and dips, are left out.", "A reflectance is a flat surface's at normal incidence, and the colour is that of its mirror reflection in daylight. They and ε are means over polarisations. The film is free-standing and has that mean ε, and the sunlight is AM1.5G. The sphere is far smaller than the wavelength, and a value for a range is a mean over photon energy. The dip is the lowest clear local minimum from 390 to 750 nm, and its place is only rough.", "The lowest plasmon is taken as the first energy at which ε₁ rises through zero with an ε₂ under 2, or under 5 if that zero is sharp. The strongest peak of energy loss can lie far higher. Over 8 eV ε₁ often grazes zero, so the plasmon can be many eV wide, and another zero could have counted. Its energy hasn't been tested against measurement."], "structure": {"cell": {"a": 4.611, "c": 9.936}, "sites": [["Ba", "1a", 0, 0, 0], ["Y", "1d", "1/3", "2/3", 0.5], ["Pd", "2g", 0, 0, 0.35], ["Pd", "2h", "1/3", "2/3", 0.2157], ["In", "2i", "2/3", "1/3", 0.2763]], "relaxed_in": "r²SCAN", "starting_structure": "a calculated one from the Open Quantum Materials Database"}, "values": {"unscreened_plasma_energy_of_free_electrons_eV": 4.85, "least_unscreened_plasma_energy_over_polarisations_eV": 2.62, "polarisation_of_plasmon_and_onset": "across c", "lowest_plasmon_eV": 9.83, "interband_onset_eV": null, "reflectance_percent": {"450 nm": 38, "550 nm": 43, "633 nm": 56, "650 nm": 60}, "permittivity_at_633_nm": {"ε1": -3.3, "ε2": 8.9}, "dip_in_reflectance": {"wavelength_nm": 460, "reflectance_percent": 38}, "interband_ε2": {"0.5 eV": 77, "0.75 eV": 40, "1 eV": 20, "1.25 eV": 11, "1.5 eV": 9.5, "2 eV": 8.7, "3 eV": 8.2, "5 eV": 5.6}, "plasmonic_quality_−ε1/ε2_at_633_nm": 0.37, "colour_CIELAB": {"L*": 73, "a*": 7, "b*": 8, "C*": 11}, "sunlight_absorbed_by_an_opaque_piece_percent": 37, "daylight_through_a_10_nm_film_percent": 47, "width_of_hyperbolic_range_eV": 0.0, "absorption_of_a_small_sphere_in_water_um2_per_um3": {"400 to 700 nm": 29, "700 to 1350 nm": 5.0}, "mean_interband_ε2_from_800_to_2500_nm": 26}, "ground_state": {"method": "r²SCAN", "program": "dft", "energy_above_hull_meV_per_atom": 23, "magnetic_order": "none"}, "notes_on_the_results": {"notes": ["The free electrons' plasma energy is 4.85 eV (5.6 across c and 2.6 along c). The plasmon is given for light polarised across c, where the crystal conducts best. That polarisation's ε₁ first rises through zero at 8.14 eV, but with an ε₂ of 2.5 that is too damped to count as a plasmon. With such a loss a zero counts only if its width is under a fifth of its energy, and this one's width is 3.32 eV. The lowest zero that is sharp, or has little loss, is the plasmon at 9.83 eV.", "For light polarised across c, the ε₂ of the transitions between bands is already over 1 at 0.3 eV, the lowest energy that is looked at, so no onset is given. A clear window, in which it stays under 1 just above the plasmon, is looked for only where the plasmon lies under 5 eV.", "At 633 nm, depending on the polarisation, it reflects 59% across c and 52% along c, a contrast of 7 points.", "Between 0.5 and 5 eV, a small sphere of it in water absorbs with its most prominent peak at 1.99 eV, where its cross-section for each volume is 33 μm² per μm³ and ε is −4.0 + 4.8i for the polarisation that absorbs most. By 5 eV that cross-section has risen further, to 73. The sphere's plasmon needs ε₁ near −3.5 and a small ε₂.", "From 6.22 eV to 7.53 eV, ε₁ is negative for one polarisation and positive for another, and that is the widest of several such stretches. But to count as hyperbolic it has to be larger in size than ε₂ in both, and no such range is 0.05 eV wide. Within that stretch it comes nearest at 6.54 eV, where ε is −0.50 + 3.1i across c and 0.67 + 4.2i along c."]}, "run_times": {"this_property": ["r²SCAN single point with independent-particle optics (8 atoms, 500 k-points, 143 bands, k·p interpolation between the k-points): 1.7 min on 4 vCPUs (AMD EPYC)."]}}